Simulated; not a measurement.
{"formula": "Mg3ZnO4", "space_group": "P-43m", "property": "surface energy and band edges", "of": {"face": "(2 1 0)", "termination": "half a plane of Mg, with 2 O at 0.51 Å beneath it as cut"}, "method": {"name": "r²SCAN on a slab, with HSE06 for the band edges that are marked so", "program": "dft", "known_error": "In our tests on ten faces, ionisation energies were on average 0.4 eV off in HSE06 and 0.8 in r²SCAN, and up to 1.1 and 1.7 too low (MgO), and seven faces' affinities 0.3 and 0.4 eV off on average, and up to 0.9 and 1.2; the surface energy is untested."}, "notes": ["The band edges are the crystal's own, and leave out the face's states in the gap.", "The cut leaves half of one plane on each side, and a face that ends in a whole plane can have very different values.", "The cut breaks 12.9 Mg–O (1.97 Å) and 4.3 Zn–O (1.99 Å) bonds per nm², for the two new faces together.", "The slab is bare and stoichiometric. A learned potential (PET-OMat) chose its cut and starting positions, from which r²SCAN relaxed it, with its middle held. A reconstruction may have been missed.", "The remaining notes are on the crystal's structure and ground state.", "The gap in r²SCAN is typically 20 to 30% too narrow, by our tests."], "caution": "Some of these results are doubtful; see the notes after them.", "values": {"surface_energy_J_per_m2": 1.93, "ionisation_energy_eV": 5.59, "electron_affinity_eV": 2.22, "ionisation_energy_hse06_eV": 6.35, "electron_affinity_hse06_eV": 1.9, "gap_at_face_eV": 2.62, "filled_surface_states_above_valence_top_eV": 0.62, "empty_surface_states_below_conduction_bottom_eV": 0.12, "tensile_surface_stress_averaged_over_directions_N_per_m": 1.0, "outer_atoms_move_out_from_slab_middle_A": {"Mg": -0.14}}, "structure": {"cell": {"a": 4.557}, "sites": [["Mg", "3c", 0, 0.5, 0.5], ["Zn", "1a", 0, 0, 0], ["O", "4e", 0.2518, 0.2518, 0.2518]], "relaxed_in": "r²SCAN", "starting_structure": "a calculated one from the Alexandria database", "slab": {"atoms": 128, "thickness_A": 16.3, "surface_cell": {"a": 9.11, "b": 10.19, "gamma": 90.0}}}, "ground_state": {"method": "r²SCAN", "program": "dft", "energy_above_hull_meV_per_atom": 107, "magnetic_order": "none"}, "notes_on_the_results": {"notes": ["Relaxing forms new Mg–O bonds of 1.96 Å in place of severed ones.", "It moves Mg atoms by up to 1.3 Å, so the values are of a face that has rearranged, and may no longer end as it was cut.", "Another cut of this face gives 1.94 J/m², as the mean of its two sides.", "The remaining notes are on the crystal's structure and ground state.", "Another structure of this formula, one from the Materials Project in space group Pm-3m, lies 85 meV per atom below the crystal."]}, "run_times": {"this_property": ["The learned potential PET-OMat, first guess at the structure, which DFT may not use (8 atoms): 8 s on 4 vCPUs (AMD EPYC).", "The learned potential PET-OMat, screening and relaxations of candidate slabs, 3 runs (at most 128 atoms): from 75 s (1 face) to 4.8 min (9 faces) on 16 vCPUs, summing to 7.4 min.", "r²SCAN single point, 14 runs (cell with vacuum): from 8 s (40 atoms, 6 k-points) to 2.2 min (72 atoms, 63 k-points) on 16 vCPUs, summing to 9.6 min.", "r²SCAN single point, 8 runs: from 6 s (8 atoms, 160 k-points) to 1.9 min (8 atoms, 2,205 k-points) on 4 vCPUs (Intel Xeon), summing to 4.3 min.", "r²SCAN relaxation in a fixed cell, 8 runs (cell with vacuum): from 15 s (32 atoms, 12 k-points, 4 steps) to 84 s (128 atoms, 4 k-points, 5 steps) on 16 vCPUs (Intel Xeon), summing to 6.4 min.", "r²SCAN single point with band energies, 4 runs (cell with vacuum): from 61 s (48 atoms, 20 k-points, bands at 22 k-points) to 1.9 min (72 atoms, 12 k-points, bands at 20 k-points) on 16 vCPUs, summing to 5.9 min.", "r²SCAN single point with band energies, 2 runs (8 atoms, bands at 1 k-point): 5 s (54 k-points) and 5 s (5×5×5 k-mesh) on 4 vCPUs (Intel Xeon).", "HSE06 single point with band energies (8 atoms, 54 k-points, bands at 1 k-point): 5 s on 16 vCPUs (AMD EPYC).", "HSE06 single point, 4 runs (cell with vacuum): from 40 s (32 atoms, 6 k-points) to 3.6 min (80 atoms, 4 k-points) on 16 vCPUs (Intel Xeon), summing to 6.2 min.", "Together these used 9.8 vCPU-hours.", "These runs were for 5 cuts of its faces together."]}}